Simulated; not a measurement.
{"series": "Selective deposition: each precursor on α-cristobalite SiO₂(101) with 4.9 NH₂ per nm²", "what_changes": "the precursor", "about": "These values are gathered from the members' own records, and the series may have further members that aren't given here. A pair of members is compared in the methods that have both. The methods disagree on it if two put it in opposite orders, each by more than any stated margin, and it's otherwise too close to tell if one is within that margin. Signs are counted likewise. A percentage is null where the mean size is within the margin. Agreement between methods doesn't show that they're right.", "quantities": [{"quantity": "the whole molecule's adsorption energy, in eV", "methods_and_checks": ["Plane-wave PAW DFT on slabs in the DFT code. Learned potentials proposed the structures, r²SCAN+rVV10 converged them, and any other method is a single point on those. Energies have no zero-point terms. The fastest of the searched reactions is taken for each member, by transition-state theory at 250 °C and 10 Pa, so its sort can change along the series. No rate can exceed the gas's collisions with a site. A star marks what is bound to the surface, and an amorphous face is one small patch, whose sites may not be typical. A product can fall back until its by-product leaves, or until a further step uses it up, which is assumed to take a second. An H atom that splits off an arriving molecule on a metal is assumed not to return. This method's transition states missed our check against measurements: r²SCAN+rVV10 put 18 of 19, mostly of small molecules on silicon and metals, lower against the gas than experiments do, and was off by 0.38 eV on average (76% of their mean size, or 3.7 decades in a rate at 250 °C), and rev-vdW-DF2 by 0.30 eV (59%). A second check judged r²SCAN+rVV10's mean errors by pass marks that we fixed beforehand. Its measurements are mostly of small molecules, and its desorptions mostly of weakly bound ones, near 200 K. The 55 free-energy barriers to desorption from metals were 22% off, mostly too high, which passes, but is no better than guessing one value for all (rev-vdW-DF2 was 30% off, mostly too low, and misses). Without Au and Ag r²SCAN+rVV10's error is 32%, which would miss. The 31 on bare oxides and graphite were 18% off, which passes (rev-vdW-DF2 was 29% off, and misses). The 20 prefactors of desorption were 1.5 decades off, mostly too high, which only just passes, but is no better than guessing one value for all. The 16 free-energy barriers to a first reaction on metals were 26% off, mostly too low, which misses (rev-vdW-DF2 was 26% off, mostly too low, and misses). The 14 free-energy barriers to a layer's decomposition on metals were 51% off, mostly too high, which misses, and is no better than guessing one value for all (rev-vdW-DF2 was 50% off, and misses). The worst was four times too high, in a perfect layer that left its fragments no free site, and 3 more layers gave no value. The 10 chances that a precursor reacts at a collision were 4.2 decades off, too high in 8, which misses, and is no better than guessing one value for all (rev-vdW-DF2 was 4.0 decades off, too high in 8, and misses). About half of those references are our estimates from the dose that saturates a face, whereas the calculation is for its best site. The 12 chances that H₂ or CH₄ reacts at a collision with a metal were 1.6 decades off, too high in 12, which passes (rev-vdW-DF2 was 1.0 decades off, too high in 10, and passes). The 43 full layers' densities were 27% off, which misses. On metals the outcome was right for 42 of 43 molecules that react on heating, and 18 of 27 that leave whole, which misses. Another 5 of its slowest cases hadn't ended. No rate was checked for a precursor of Mo, Ru or Hf, on a native oxide, or for any precursor on a layer. These are calculated steps on ideal slabs, and no forecast of whether or where a film grows, even where the methods agree. A rule that we built on such steps called 22 of 50 published cases of selective deposition rightly (44%), where always saying “no selectivity” gets 25."], "members": [{"member": "Hf(MeCp)₂Me(OMe) [methoxo(methyl)bis(methylcyclopentadienyl)hafnium]", "r²SCAN+rVV10": -0.96, "rev-vdW-DF2": -0.82, "optB88-vdW": -1.15, "HSE06-D3(BJ)": -1.04, "ωB97M-V": -1.05}, {"member": "Hf(NEtMe)₄ [tetrakis(ethylmethylamido)hafnium]", "r²SCAN+rVV10": -0.93, "rev-vdW-DF2": -0.71, "optB88-vdW": -1.12, "HSE06-D3(BJ)": -0.96, "ωB97M-V": -1.03}, {"member": "HfCl₄ [hafnium tetrachloride]", "r²SCAN+rVV10": -1.72, "rev-vdW-DF2": -1.43, "optB88-vdW": -1.67, "HSE06-D3(BJ)": -1.81, "ωB97M-V": -1.85}, {"member": "HfCp(NMe₂)₃ [(cyclopentadienyl)tris(dimethylamido)hafnium]", "r²SCAN+rVV10": -0.91, "rev-vdW-DF2": -0.77, "optB88-vdW": -1.08, "HSE06-D3(BJ)": -0.95, "ωB97M-V": -0.98}, {"member": "Mo(CO)₆ [hexacarbonylmolybdenum]", "r²SCAN+rVV10": -0.52, "rev-vdW-DF2": -0.38, "optB88-vdW": -0.62, "HSE06-D3(BJ)": -0.56, "ωB97M-V": -0.53}, {"member": "MoCl₅ [molybdenum pentachloride]", "r²SCAN+rVV10": -1.6, "rev-vdW-DF2": -1.42, "optB88-vdW": -1.64, "HSE06-D3(BJ)": -1.7}, {"member": "MoOCl₄ [tetrachlorooxomolybdenum]", "r²SCAN+rVV10": -1.28, "rev-vdW-DF2": -1.08, "optB88-vdW": -1.32, "HSE06-D3(BJ)": -1.37}, {"member": "Ru(tmm)(CO)₃ [tricarbonyl(trimethylenemethane)ruthenium]", "r²SCAN+rVV10": -0.57, "rev-vdW-DF2": -0.47, "optB88-vdW": -0.69, "HSE06-D3(BJ)": -0.61, "ωB97M-V": -0.6}, {"member": "RuCp₂ [bis(cyclopentadienyl)ruthenium]", "r²SCAN+rVV10": -0.81, "rev-vdW-DF2": -0.69, "optB88-vdW": -0.92, "HSE06-D3(BJ)": -0.85, "ωB97M-V": -0.86}, {"member": "RuO₄ [ruthenium tetroxide]", "r²SCAN+rVV10": -0.5, "rev-vdW-DF2": -0.34, "optB88-vdW": -0.5, "HSE06-D3(BJ)": -0.46, "ωB97M-V": -0.39}]}, {"quantity": "the energy of the fastest reaction's top, from the reactants, in eV", "methods_and_checks": ["Plane-wave PAW DFT on slabs in the DFT code. Learned potentials proposed the structures, r²SCAN+rVV10 converged them, and any other method is a single point on those. Energies have no zero-point terms. The fastest of the searched reactions is taken for each member, by transition-state theory at 250 °C and 10 Pa, so its sort can change along the series. No rate can exceed the gas's collisions with a site. A star marks what is bound to the surface, and an amorphous face is one small patch, whose sites may not be typical. A product can fall back until its by-product leaves, or until a further step uses it up, which is assumed to take a second. An H atom that splits off an arriving molecule on a metal is assumed not to return. This method's transition states missed our check against measurements: r²SCAN+rVV10 put 18 of 19, mostly of small molecules on silicon and metals, lower against the gas than experiments do, and was off by 0.38 eV on average (76% of their mean size, or 3.7 decades in a rate at 250 °C), and rev-vdW-DF2 by 0.30 eV (59%). A second check judged r²SCAN+rVV10's mean errors by pass marks that we fixed beforehand. Its measurements are mostly of small molecules, and its desorptions mostly of weakly bound ones, near 200 K. The 55 free-energy barriers to desorption from metals were 22% off, mostly too high, which passes, but is no better than guessing one value for all (rev-vdW-DF2 was 30% off, mostly too low, and misses). Without Au and Ag r²SCAN+rVV10's error is 32%, which would miss. The 31 on bare oxides and graphite were 18% off, which passes (rev-vdW-DF2 was 29% off, and misses). The 20 prefactors of desorption were 1.5 decades off, mostly too high, which only just passes, but is no better than guessing one value for all. The 16 free-energy barriers to a first reaction on metals were 26% off, mostly too low, which misses (rev-vdW-DF2 was 26% off, mostly too low, and misses). The 14 free-energy barriers to a layer's decomposition on metals were 51% off, mostly too high, which misses, and is no better than guessing one value for all (rev-vdW-DF2 was 50% off, and misses). The worst was four times too high, in a perfect layer that left its fragments no free site, and 3 more layers gave no value. The 10 chances that a precursor reacts at a collision were 4.2 decades off, too high in 8, which misses, and is no better than guessing one value for all (rev-vdW-DF2 was 4.0 decades off, too high in 8, and misses). About half of those references are our estimates from the dose that saturates a face, whereas the calculation is for its best site. The 12 chances that H₂ or CH₄ reacts at a collision with a metal were 1.6 decades off, too high in 12, which passes (rev-vdW-DF2 was 1.0 decades off, too high in 10, and passes). The 43 full layers' densities were 27% off, which misses. On metals the outcome was right for 42 of 43 molecules that react on heating, and 18 of 27 that leave whole, which misses. Another 5 of its slowest cases hadn't ended. No rate was checked for a precursor of Mo, Ru or Hf, on a native oxide, or for any precursor on a layer. These are calculated steps on ideal slabs, and no forecast of whether or where a film grows, even where the methods agree. A rule that we built on such steps called 22 of 50 published cases of selective deposition rightly (44%), where always saying “no selectivity” gets 25."], "members": [{"member": "Hf(MeCp)₂Me(OMe) [methoxo(methyl)bis(methylcyclopentadienyl)hafnium]", "note": "N–H* + Hf(MeCp)₂Me(OMe) → N–Hf(MeCp)₂Me* + MeOH.", "r²SCAN+rVV10": 0.26, "rev-vdW-DF2": 0.42, "optB88-vdW": 0.1, "HSE06-D3(BJ)": 0.21, "ωB97M-V": 0.19}, {"member": "Hf(NEtMe)₄ [tetrakis(ethylmethylamido)hafnium]", "note": "N–H* + Hf(NEtMe)₄ → N–Hf(NEtMe)₃* + HNEtMe.", "r²SCAN+rVV10": -0.52, "rev-vdW-DF2": -0.32, "optB88-vdW": -0.69, "HSE06-D3(BJ)": -0.52, "ωB97M-V": -0.5}, {"member": "HfCl₄ [hafnium tetrachloride]", "note": "N–H* + HfCl₄ → N–HfCl₃* + HCl. In r²SCAN+rVV10 its products lie 0.26 eV above that top, which can matter more to its rate.", "r²SCAN+rVV10": -0.54, "rev-vdW-DF2": -0.29, "optB88-vdW": -0.47, "HSE06-D3(BJ)": -0.61, "ωB97M-V": -0.52}, {"member": "HfCp(NMe₂)₃ [(cyclopentadienyl)tris(dimethylamido)hafnium]", "note": "N–H* + HfCp(NMe₂)₃ → N–Hf(C₅H₅)(NMe₂)₂* + HNMe₂.", "r²SCAN+rVV10": -0.36, "rev-vdW-DF2": -0.16, "optB88-vdW": -0.47, "HSE06-D3(BJ)": -0.37, "ωB97M-V": -0.36}, {"member": "Mo(CO)₆ [hexacarbonylmolybdenum]", "note": "Mo(CO)₆ → Mo(CO)₅* + CO.", "r²SCAN+rVV10": 0.59, "rev-vdW-DF2": 0.7, "optB88-vdW": 0.43, "HSE06-D3(BJ)": 0.56, "ωB97M-V": 0.6}, {"member": "MoCl₅ [molybdenum pentachloride]", "note": "N–H* + MoCl₅ → N–MoCl₄* + HCl. At its path's end the HCl has given its proton to another atom, so its desorption energy includes its forming again. In r²SCAN+rVV10 its products lie 0.66 eV above that top, which can matter more to its rate.", "r²SCAN+rVV10": -1.08, "rev-vdW-DF2": -0.9, "optB88-vdW": -1.09, "HSE06-D3(BJ)": -1.24}, {"member": "MoOCl₄ [tetrachlorooxomolybdenum]", "note": "N–H* + MoOCl₄ → N–MoOCl₃* + HCl. At its path's end the HCl has given its proton to another atom, so its desorption energy includes its forming again.", "r²SCAN+rVV10": -0.5, "rev-vdW-DF2": -0.38, "optB88-vdW": -0.57, "HSE06-D3(BJ)": -0.63}, {"member": "Ru(tmm)(CO)₃ [tricarbonyl(trimethylenemethane)ruthenium]", "note": "Ru(tmm)(CO)₃ → Ru(tmm)(CO)₂* + CO. Another reaction is quicker, but mostly turns back (N–H* + Ru(tmm)(CO)₃ → N–Ru(CO)₃(tmm·H)*).", "r²SCAN+rVV10": 1.03, "rev-vdW-DF2": 1.1, "optB88-vdW": 0.79, "HSE06-D3(BJ)": 1.03, "ωB97M-V": 0.93}, {"member": "RuCp₂ [bis(cyclopentadienyl)ruthenium]", "note": "N–H* + RuCp₂ → N–Ru(C₅H₅)* + CpH. A stretch of its way has no located saddle, and a higher one may lie there. In r²SCAN+rVV10 its products lie 0.56 eV above that top, which can matter more to its rate.", "r²SCAN+rVV10": 1.71, "rev-vdW-DF2": 1.73, "optB88-vdW": 1.47, "HSE06-D3(BJ)": 1.87, "ωB97M-V": 2.13}, {"member": "RuO₄ [ruthenium tetroxide]", "note": "N–H* + RuO₄ → N–RuO₃(OH)*.", "r²SCAN+rVV10": 0.93, "rev-vdW-DF2": 0.99, "optB88-vdW": 0.87, "HSE06-D3(BJ)": 1.01}]}, {"quantity": "the fastest reaction's barrier from the bound molecule, in eV", "methods_and_checks": ["Plane-wave PAW DFT on slabs in the DFT code. Learned potentials proposed the structures, r²SCAN+rVV10 converged them, and any other method is a single point on those. Energies have no zero-point terms. The fastest of the searched reactions is taken for each member, by transition-state theory at 250 °C and 10 Pa, so its sort can change along the series. No rate can exceed the gas's collisions with a site. A star marks what is bound to the surface, and an amorphous face is one small patch, whose sites may not be typical. A product can fall back until its by-product leaves, or until a further step uses it up, which is assumed to take a second. An H atom that splits off an arriving molecule on a metal is assumed not to return. This method's transition states missed our check against measurements: r²SCAN+rVV10 put 18 of 19, mostly of small molecules on silicon and metals, lower against the gas than experiments do, and was off by 0.38 eV on average (76% of their mean size, or 3.7 decades in a rate at 250 °C), and rev-vdW-DF2 by 0.30 eV (59%). A second check judged r²SCAN+rVV10's mean errors by pass marks that we fixed beforehand. Its measurements are mostly of small molecules, and its desorptions mostly of weakly bound ones, near 200 K. The 55 free-energy barriers to desorption from metals were 22% off, mostly too high, which passes, but is no better than guessing one value for all (rev-vdW-DF2 was 30% off, mostly too low, and misses). Without Au and Ag r²SCAN+rVV10's error is 32%, which would miss. The 31 on bare oxides and graphite were 18% off, which passes (rev-vdW-DF2 was 29% off, and misses). The 20 prefactors of desorption were 1.5 decades off, mostly too high, which only just passes, but is no better than guessing one value for all. The 16 free-energy barriers to a first reaction on metals were 26% off, mostly too low, which misses (rev-vdW-DF2 was 26% off, mostly too low, and misses). The 14 free-energy barriers to a layer's decomposition on metals were 51% off, mostly too high, which misses, and is no better than guessing one value for all (rev-vdW-DF2 was 50% off, and misses). The worst was four times too high, in a perfect layer that left its fragments no free site, and 3 more layers gave no value. The 10 chances that a precursor reacts at a collision were 4.2 decades off, too high in 8, which misses, and is no better than guessing one value for all (rev-vdW-DF2 was 4.0 decades off, too high in 8, and misses). About half of those references are our estimates from the dose that saturates a face, whereas the calculation is for its best site. The 12 chances that H₂ or CH₄ reacts at a collision with a metal were 1.6 decades off, too high in 12, which passes (rev-vdW-DF2 was 1.0 decades off, too high in 10, and passes). The 43 full layers' densities were 27% off, which misses. On metals the outcome was right for 42 of 43 molecules that react on heating, and 18 of 27 that leave whole, which misses. Another 5 of its slowest cases hadn't ended. No rate was checked for a precursor of Mo, Ru or Hf, on a native oxide, or for any precursor on a layer. These are calculated steps on ideal slabs, and no forecast of whether or where a film grows, even where the methods agree. A rule that we built on such steps called 22 of 50 published cases of selective deposition rightly (44%), where always saying “no selectivity” gets 25."], "members": [{"member": "Hf(MeCp)₂Me(OMe) [methoxo(methyl)bis(methylcyclopentadienyl)hafnium]", "note": "N–H* + Hf(MeCp)₂Me(OMe) → N–Hf(MeCp)₂Me* + MeOH.", "r²SCAN+rVV10": 1.22, "rev-vdW-DF2": 1.23, "optB88-vdW": 1.26, "HSE06-D3(BJ)": 1.25, "ωB97M-V": 1.25}, {"member": "Hf(NEtMe)₄ [tetrakis(ethylmethylamido)hafnium]", "note": "N–H* + Hf(NEtMe)₄ → N–Hf(NEtMe)₃* + HNEtMe.", "r²SCAN+rVV10": 0.4, "rev-vdW-DF2": 0.4, "optB88-vdW": 0.44, "HSE06-D3(BJ)": 0.44, "ωB97M-V": 0.53}, {"member": "HfCl₄ [hafnium tetrachloride]", "note": "N–H* + HfCl₄ → N–HfCl₃* + HCl. In r²SCAN+rVV10 its products lie 0.26 eV above that top, which can matter more to its rate.", "r²SCAN+rVV10": 1.18, "rev-vdW-DF2": 1.14, "optB88-vdW": 1.21, "HSE06-D3(BJ)": 1.2, "ωB97M-V": 1.32}, {"member": "HfCp(NMe₂)₃ [(cyclopentadienyl)tris(dimethylamido)hafnium]", "note": "N–H* + HfCp(NMe₂)₃ → N–Hf(C₅H₅)(NMe₂)₂* + HNMe₂.", "r²SCAN+rVV10": 0.55, "rev-vdW-DF2": 0.61, "optB88-vdW": 0.62, "HSE06-D3(BJ)": 0.58, "ωB97M-V": 0.62}, {"member": "Mo(CO)₆ [hexacarbonylmolybdenum]", "note": "Mo(CO)₆ → Mo(CO)₅* + CO.", "r²SCAN+rVV10": 1.11, "rev-vdW-DF2": 1.08, "optB88-vdW": 1.05, "HSE06-D3(BJ)": 1.13, "ωB97M-V": 1.13}, {"member": "MoCl₅ [molybdenum pentachloride]", "note": "N–H* + MoCl₅ → N–MoCl₄* + HCl. At its path's end the HCl has given its proton to another atom, so its desorption energy includes its forming again. In r²SCAN+rVV10 its products lie 0.66 eV above that top, which can matter more to its rate.", "r²SCAN+rVV10": 0.52, "rev-vdW-DF2": 0.52, "optB88-vdW": 0.55, "HSE06-D3(BJ)": 0.46}, {"member": "MoOCl₄ [tetrachlorooxomolybdenum]", "note": "N–H* + MoOCl₄ → N–MoOCl₃* + HCl. At its path's end the HCl has given its proton to another atom, so its desorption energy includes its forming again.", "r²SCAN+rVV10": 0.77, "rev-vdW-DF2": 0.7, "optB88-vdW": 0.76, "HSE06-D3(BJ)": 0.74}, {"member": "Ru(tmm)(CO)₃ [tricarbonyl(trimethylenemethane)ruthenium]", "note": "Ru(tmm)(CO)₃ → Ru(tmm)(CO)₂* + CO. Another reaction is quicker, but mostly turns back (N–H* + Ru(tmm)(CO)₃ → N–Ru(CO)₃(tmm·H)*).", "r²SCAN+rVV10": 1.6, "rev-vdW-DF2": 1.57, "optB88-vdW": 1.48, "HSE06-D3(BJ)": 1.64, "ωB97M-V": 1.53}, {"member": "RuCp₂ [bis(cyclopentadienyl)ruthenium]", "note": "N–H* + RuCp₂ → N–Ru(C₅H₅)* + CpH. A stretch of its way has no located saddle, and a higher one may lie there. In r²SCAN+rVV10 its products lie 0.56 eV above that top, which can matter more to its rate.", "r²SCAN+rVV10": 2.52, "rev-vdW-DF2": 2.42, "optB88-vdW": 2.4, "HSE06-D3(BJ)": 2.72, "ωB97M-V": 3.0}, {"member": "RuO₄ [ruthenium tetroxide]", "note": "N–H* + RuO₄ → N–RuO₃(OH)*.", "r²SCAN+rVV10": 1.43, "rev-vdW-DF2": 1.32, "optB88-vdW": 1.37, "HSE06-D3(BJ)": 1.47}]}, {"quantity": "the fastest reaction's effective free-energy barrier G at 250 °C and 10 Pa, in eV, such that its rate for a site is (kT/h) exp(−G/kT)", "methods_and_checks": ["Plane-wave PAW DFT on slabs in the DFT code. Learned potentials proposed the structures, r²SCAN+rVV10 converged them, and any other method is a single point on those. Energies have no zero-point terms. The fastest of the searched reactions is taken for each member, by transition-state theory at 250 °C and 10 Pa, so its sort can change along the series. No rate can exceed the gas's collisions with a site. A star marks what is bound to the surface, and an amorphous face is one small patch, whose sites may not be typical. A product can fall back until its by-product leaves, or until a further step uses it up, which is assumed to take a second. An H atom that splits off an arriving molecule on a metal is assumed not to return. This method's transition states missed our check against measurements: r²SCAN+rVV10 put 18 of 19, mostly of small molecules on silicon and metals, lower against the gas than experiments do, and was off by 0.38 eV on average (76% of their mean size, or 3.7 decades in a rate at 250 °C), and rev-vdW-DF2 by 0.30 eV (59%). A second check judged r²SCAN+rVV10's mean errors by pass marks that we fixed beforehand. Its measurements are mostly of small molecules, and its desorptions mostly of weakly bound ones, near 200 K. The 55 free-energy barriers to desorption from metals were 22% off, mostly too high, which passes, but is no better than guessing one value for all (rev-vdW-DF2 was 30% off, mostly too low, and misses). Without Au and Ag r²SCAN+rVV10's error is 32%, which would miss. The 31 on bare oxides and graphite were 18% off, which passes (rev-vdW-DF2 was 29% off, and misses). The 20 prefactors of desorption were 1.5 decades off, mostly too high, which only just passes, but is no better than guessing one value for all. The 16 free-energy barriers to a first reaction on metals were 26% off, mostly too low, which misses (rev-vdW-DF2 was 26% off, mostly too low, and misses). The 14 free-energy barriers to a layer's decomposition on metals were 51% off, mostly too high, which misses, and is no better than guessing one value for all (rev-vdW-DF2 was 50% off, and misses). The worst was four times too high, in a perfect layer that left its fragments no free site, and 3 more layers gave no value. The 10 chances that a precursor reacts at a collision were 4.2 decades off, too high in 8, which misses, and is no better than guessing one value for all (rev-vdW-DF2 was 4.0 decades off, too high in 8, and misses). About half of those references are our estimates from the dose that saturates a face, whereas the calculation is for its best site. The 12 chances that H₂ or CH₄ reacts at a collision with a metal were 1.6 decades off, too high in 12, which passes (rev-vdW-DF2 was 1.0 decades off, too high in 10, and passes). The 43 full layers' densities were 27% off, which misses. On metals the outcome was right for 42 of 43 molecules that react on heating, and 18 of 27 that leave whole, which misses. Another 5 of its slowest cases hadn't ended. No rate was checked for a precursor of Mo, Ru or Hf, on a native oxide, or for any precursor on a layer. These are calculated steps on ideal slabs, and no forecast of whether or where a film grows, even where the methods agree. A rule that we built on such steps called 22 of 50 published cases of selective deposition rightly (44%), where always saying “no selectivity” gets 25."], "members": [{"member": "Hf(MeCp)₂Me(OMe) [methoxo(methyl)bis(methylcyclopentadienyl)hafnium]", "note": "N–H* + Hf(MeCp)₂Me(OMe) → N–Hf(MeCp)₂Me* + MeOH. In r²SCAN+rVV10 that rate is 10^-7.5 s⁻¹.", "r²SCAN+rVV10": 2.13, "rev-vdW-DF2": 2.3, "optB88-vdW": 1.98, "HSE06-D3(BJ)": 2.09, "ωB97M-V": 2.07}, {"member": "Hf(NEtMe)₄ [tetrakis(ethylmethylamido)hafnium]", "note": "N–H* + Hf(NEtMe)₄ → N–Hf(NEtMe)₃* + HNEtMe. In r²SCAN+rVV10 that rate is 10^-0.3 s⁻¹.", "r²SCAN+rVV10": 1.39, "rev-vdW-DF2": 1.59, "optB88-vdW": 1.22, "HSE06-D3(BJ)": 1.39, "ωB97M-V": 1.41}, {"member": "HfCl₄ [hafnium tetrachloride]", "note": "N–H* + HfCl₄ → N–HfCl₃* + HCl. In r²SCAN+rVV10 its products lie 0.26 eV above that top, which can matter more to its rate. In r²SCAN+rVV10 that rate is 10^1.5 s⁻¹.", "r²SCAN+rVV10": 1.2, "rev-vdW-DF2": 1.25, "optB88-vdW": 1.22, "HSE06-D3(BJ)": 1.22, "ωB97M-V": 1.34}, {"member": "HfCp(NMe₂)₃ [(cyclopentadienyl)tris(dimethylamido)hafnium]", "note": "N–H* + HfCp(NMe₂)₃ → N–Hf(C₅H₅)(NMe₂)₂* + HNMe₂. In r²SCAN+rVV10 that rate is 10^-0.6 s⁻¹.", "r²SCAN+rVV10": 1.42, "rev-vdW-DF2": 1.62, "optB88-vdW": 1.31, "HSE06-D3(BJ)": 1.41, "ωB97M-V": 1.42}, {"member": "Mo(CO)₆ [hexacarbonylmolybdenum]", "note": "Mo(CO)₆ → Mo(CO)₅* + CO. In r²SCAN+rVV10 that rate is 10^-6.4 s⁻¹.", "r²SCAN+rVV10": 2.02, "rev-vdW-DF2": 2.14, "optB88-vdW": 1.86, "HSE06-D3(BJ)": 2.0, "ωB97M-V": 2.04}, {"member": "MoCl₅ [molybdenum pentachloride]", "note": "N–H* + MoCl₅ → N–MoCl₄* + HCl. At its path's end the HCl has given its proton to another atom, so its desorption energy includes its forming again. In r²SCAN+rVV10 its products lie 0.66 eV above that top, which can matter more to its rate. In r²SCAN+rVV10 that rate is 10^4.1 s⁻¹.", "r²SCAN+rVV10": 0.92, "rev-vdW-DF2": 0.92, "optB88-vdW": 0.92, "HSE06-D3(BJ)": 0.92}, {"member": "MoOCl₄ [tetrachlorooxomolybdenum]", "note": "N–H* + MoOCl₄ → N–MoOCl₃* + HCl. At its path's end the HCl has given its proton to another atom, so its desorption energy includes its forming again. In r²SCAN+rVV10 that rate is 10^2.7 s⁻¹.", "r²SCAN+rVV10": 1.07, "rev-vdW-DF2": 1.19, "optB88-vdW": 1.01, "HSE06-D3(BJ)": 0.96}, {"member": "Ru(tmm)(CO)₃ [tricarbonyl(trimethylenemethane)ruthenium]", "note": "Ru(tmm)(CO)₃ → Ru(tmm)(CO)₂* + CO. Another reaction is quicker, but mostly turns back (N–H* + Ru(tmm)(CO)₃ → N–Ru(CO)₃(tmm·H)*). In r²SCAN+rVV10 that rate is 10^-10.5 s⁻¹.", "r²SCAN+rVV10": 2.44, "rev-vdW-DF2": 2.52, "optB88-vdW": 2.21, "HSE06-D3(BJ)": 2.44, "ωB97M-V": 2.35}, {"member": "RuCp₂ [bis(cyclopentadienyl)ruthenium]", "note": "N–H* + RuCp₂ → N–Ru(C₅H₅)* + CpH. A stretch of its way has no located saddle, and a higher one may lie there. In r²SCAN+rVV10 its products lie 0.56 eV above that top, which can matter more to its rate. In r²SCAN+rVV10 that rate is 10^-16.9 s⁻¹.", "r²SCAN+rVV10": 3.11, "rev-vdW-DF2": 3.09, "optB88-vdW": 2.84, "HSE06-D3(BJ)": 3.21, "ωB97M-V": 3.47}, {"member": "RuO₄ [ruthenium tetroxide]", "note": "N–H* + RuO₄ → N–RuO₃(OH)*. No value is given, since a reaction is crossed far faster than any lasts, so that the rate would rest on what happens next."}]}]}